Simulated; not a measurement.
{"formula": "NbPtSi", "space_group": "Pnma", "property": "plasma frequency and Fermi velocity", "method": {"name": "r²SCAN", "program": "The DFT code and BoltzTraP2 26.3.1", "known_error": "In our tests on 28 metals, its plasma frequencies missed the measured ones by 13% in the median and were mostly too high, most of all in the magnets Fe and FeSn, at 1.7 and 2.6 times the measured."}, "notes": ["BoltzTraP2 interpolated the bands from 1316 irreducible k-points. The sums over the Fermi surface are at 300 K, without spin–orbit coupling. The plasma frequency is Drude's, unscreened. All electrons are taken to have one mean free path λ, which isn't calculated. Correlations that make electrons heavier are left out."], "caution": "Some of these results are doubtful; see the notes after them.", "values": {"plasma_frequency_eV": 2.85, "rms_fermi_velocity_1e5_m_per_s": 3.1, "resistivity_times_mean_free_path_1e-16_ohm_m2": 20.3, "lowest_plasma_frequency_eV": 2.54, "highest_plasma_frequency_eV": 3.04, "resistivity_times_mean_free_path_along_best_axis_1e-16_ohm_m2": 17.7, "resistivity_times_mean_free_path_along_worst_axis_1e-16_ohm_m2": 25.6}, "structure": {"cell": {"a": 6.465, "b": 3.819, "c": 7.383}, "sites": [["Nb", "4c", 0.0267, 0.25, 0.1639], ["Pt", "4c", 0.1514, 0.25, 0.5656], ["Si", "4c", 0.27, 0.25, 0.8737]], "relaxed_in": "r²SCAN", "starting_structure": "a measured one from the Crystallography Open Database"}, "ground_state": {"method": "r²SCAN", "program": "dft", "energy_above_hull_meV_per_atom": 0, "magnetic_order": "none"}, "notes_on_the_results": {"notes": ["The plasma frequency is 3.04 eV along c, 2.93 along b and 2.54 along a, with a root mean square of 2.85.", "The resistivity times λ is 17.7 × 10⁻¹⁶ Ω m² along c, 19.1 along b and 25.6 along a, with a harmonic mean of 20.3.", "These figures aren't quite converged: between the two densest k-meshes that were used, the lowest, the middle and the highest plasma frequency differ by 0.07, 0.12 and 0.08 eV, and their root mean square by 3%."]}, "run_times": {"this_property": ["r²SCAN single point with band energies, 7 runs (12 atoms, 240 k-points): from 9 s (bands at 84 k-points) to 72 s (bands at 1,316 k-points) on 16 vCPUs, summing to 2.7 min.", "BoltzTraP2, band interpolation and Boltzmann transport, 4 runs (12 atoms, 4 bands): from 3 s (84 irreducible k-points) to 11 s (1,316 irreducible k-points) on 4 vCPUs (AMD EPYC), summing to 21 s.", "Together these used 44 vCPU-minutes."]}}